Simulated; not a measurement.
{"formula": "As2TeSe2", "space_group": "C2/m", "property": "point defect", "of": {"defect": "Te vacancy"}, "method": {"name": "DD-RSH-CAM supercell at one k-point, with the atoms held where r²SCAN+rVV10 left them after a search in PBEsol, and corrected for its size, with r²SCAN+rVV10's changes of energy in a larger supercell of 100 atoms at four k-points", "program": "VASP 6.6.1, with our DFT code for the band gap and the permittivities, our DFT code for the step to the valence-band top, and pydefect 0.10.1 for the correction", "known_error": "Seven anion vacancies' levels were 0.2 eV from measured ones on average; those tests had no larger supercell. Any check of this hybrid's levels against measurement, here or in the notes, used r²SCAN's step from the supercell's highest filled level to the valence-band top. None was repeated with the hybrid's own step, which is used here. That step is calculated in our DFT code, and is taken to be the same in VASP. The hybrid's difference from r²SCAN was taken in the first supercell, in which the perfect crystal differs by 0.18 Å (root mean square) from the crystal's own cell. It is assumed to hold for the unmoved crystal too, which wasn't tested, so the levels' places in the gap are less sure."}, "notes": ["Charges from +2 to 0 were calculated, in a supercell of 50 atoms whose images lie 9.5 Å apart. There, at one mean-value k-point, away from Γ, VASP relaxed seven defect structures with PBEsol, and then, with r²SCAN+rVV10, the best at each charge that the defect held. A relaxation stops, often at its first step in the second functional, once it is predicted to gain under 4 meV more in the first or 8 meV in the second, and that gain is counted. One that runs out of steps may have up to 50 meV left. The size correction (after Kumagai and Oba) uses a static permittivity of 16 to 173 by axis.", "Only the nearest neighbours are listed, so longer bonds may be left out.", "The remaining notes are on the crystal's structure and ground state.", "Without spin–orbit coupling, a narrow gap in r²SCAN+rVV10 of a compound of Sb, Te, Hg or Tl can be too wide as well as too narrow."], "caution": "Some of these results are doubtful; see the notes after them.", "values": {"host_band_gap_eV": 0.91, "stable_charges": [2, 0], "further_charges_may_be_stable": true, "transition_levels": [{"charges": "+2/0", "above_valence_band_eV": 0.47, "below_conduction_band_eV": 0.43}]}, "structure": {"cell": {"a": 14.327, "b": 3.842, "c": 9.507, "beta": 94.86}, "sites": [["As", "4i", 0.1178, 0, 0.4333], ["As", "4i", 0.2952, 0, 0.8632], ["Te", "4i", 0.4738, 0, 0.7213], ["Se", "4i", 0.1373, 0, 0.9653], ["Se", "4i", 0.2662, 0, 0.3298]], "relaxed_in": "r²SCAN+rVV10", "starting_structure": "a calculated one, made by putting other elements into a structure from the Materials Project or the Crystallography Open Database and relaxing it with the learned potential PET-OMat"}, "ground_state": {"method": "r²SCAN+rVV10", "program": "our DFT code", "energy_above_hull_meV_per_atom": 2, "magnetic_order": "none"}, "notes_on_the_results": {"notes": ["From another starting structure this defect rearranged the whole cell, so a lower form exists, its energies are upper limits, and its levels may be wrong. But that is only a suspicion, since that run was in the first supercell, whose crystal had moved, and may have been on another site.", "VASP then ran DD-RSH-CAM on three of the defect's structures and on the perfect cell, with the atoms held. Those are the states that were stable in r²SCAN or might become so, and the hybrid hasn't tested any other charge. The valence-band top is the perfect cell's highest level, moved by DD-RSH-CAM's own step from its k-point to the true top, and the gap of 0.9 eV is DD-RSH-CAM's by our DFT code. These values leave out spin–orbit coupling, which narrows the ground state's gap by 0.06 eV. The step from the perfect cell's highest filled level to the valence-band top is 0.20 eV, by two DD-RSH-CAM runs in our DFT code on r²SCAN+rVV10's structures: the perfect supercell at its one k-point, and the crystal's own cell on a k-mesh. Having only one k-point shifts that level, usually downwards through the exact exchange, and counting the step from it cancels that error. DD-RSH-CAM's share of exact exchange falls from 100% at short range to 6% at long range, which is the inverse of the crystal's electronic permittivity, and is half way between at 0.4 Å.", "With r²SCAN+rVV10, VASP also relaxed the states that the first supercell counted, and that come within 1 eV of being stable, in a larger supercell, of 100 atoms whose images lie 14.3 Å apart, and corrected them likewise. That changed their energies by +0.18 eV at +2, +0.14 eV at +1 and +0.30 eV at 0. Those relaxations had one k-point, and the energies are from a last single point on a shifted 2×2×2 mesh, which is four k-points. In the first supercell the perfect crystal's atoms relaxed by 0.18 Å (root mean square) from the structure that gives its band edges, and in the larger by only 0.01 Å. So the first move is taken to be an artefact of that cell's one k-point, and those changes include undoing it. The search for the defect's site and structures, and for the charges that it holds, was made in the first cell, so a lower site or state may have been missed, and the bond lengths that are given here are rough. DD-RSH-CAM wasn't run in that cell, and its energies at those charges are given the same changes.", "The structure changes from the first supercell to the larger, by about 0.3 Å at a charge of +2, 0.4 Å at a charge of +1 and 0.3 Å at a charge of 0. That is partly because the crystal's own move is undone, but the change of energy may include a change of form, which the hybrid may not share, and the levels beside such a charge are less sure.", "As the Fermi level rises through the gap, the defect's charge goes from +2 to 0. (+2/0) lies 0.47 eV above the valence-band top and 0.43 eV below the conduction-band bottom. It takes more than one electron at once (negative U), and there the charge +1 lies 0.22 eV higher. No negative state was found to be stable in the gap.", "At a charge of +2, one As atom nearby moves 1.0 Å away from the site, and then has 2 Se at 2.37 to 2.52 Å and 1 Te at 2.73 Å, while one other As atom moves 1.0 Å away from the site. At a charge of 0, its 3 nearest As (at first 2.69 to 2.99 Å away) move by up to 0.8 Å outwards and 0.6 Å inwards.", "No run was made at a negative charge, since the search stops where PBEsol shows no level of the defect's own for more electrons, so such a state isn't ruled out.", "The remark that a lower form exists rests on a run at a charge of −2, beyond the charges that were calculated here. So a further charge may be stable, but that doesn't show a lower form at any of these."]}, "run_times": {"this_property": ["Our DFT code, r²SCAN DFPT permittivity and Born charges with their ground state (10 atoms, 108 k-points, further k-points of its own for the field's response): 67 s on 16 vCPUs (AMD EPYC).", "Our DFT code, RPA@r²SCAN dielectric matrix at one q-point with its ground state (10 atoms, 3 k-points, 1,088 empty bands, 150 eV screening cutoff): 24 s on 16 vCPUs (AMD EPYC).", "Our DFT code, DD-RSH-CAM single point (10 atoms, 60 k-points): 3.0 min on 16 vCPUs (AMD EPYC).", "Our DFT code, DD-RSH-CAM's screened stand-in single point with band energies (10 atoms, 60 k-points, bands at 8 k-points): 3.7 min on 16 vCPUs (AMD EPYC).", "Our DFT code, r²SCAN single point, 2 runs (10 atoms): 8 s (40 k-points) and 13 s (144 k-points) on 4 vCPUs (AMD EPYC).", "Our DFT code, r²SCAN single point with band energies (10 atoms, 108 k-points, bands at 158 k-points): 12 s on 16 vCPUs (AMD EPYC).", "Our DFT code, r²SCAN single point with band energies, 4 runs (10 atoms): from 11 s (108 k-points, bands at 11 k-points) to 17 s (80 k-points, bands at 4 k-points) on 4 vCPUs (AMD EPYC), summing to 56 s.", "Our DFT code, HSE06 single point with band energies (10 atoms, 60 k-points, bands at 8 k-points): 3.5 min on 16 vCPUs (AMD EPYC).", "Our DFT code, r²SCAN DFPT Γ-point phonons, permittivity and Born charges with their ground state (10 atoms, 108 k-points, further k-points of its own for the field's response): 2.0 min on 16 vCPUs (AMD EPYC).", "Our DFT code, r²SCAN DFPT Γ-point phonons with their ground state (10 atoms, 432 k-points): 2.4 min on 16 vCPUs (AMD EPYC).", "pydefect, finite-size charge corrections, 10 runs: 2 to 4 s each on 4 vCPUs, summing to 32 s.", "Our DFT code, DD-RSH-CAM single point of the perfect supercell for the step to the valence-band top (50 atoms, 1 k-point): 21 s on 16 vCPUs (Intel Xeon).", "Our DFT code, DD-RSH-CAM single point with band edges for the step to the valence-band top (10 atoms, 84 k-points): 20 s on 16 vCPUs (Intel Xeon).", "Its runs, timed or not, include those on the perfect crystal, and the semilocal search for the defect's structures."]}}